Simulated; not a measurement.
{"formula": "Rb2NaMnF6", "space_group": "I4/mmm", "property": "band gap and magnetic moments under pressure", "method": {"name": "r²SCAN+U (U = 1.7 eV on Mn), from cells of slightly less and more volume with the shape and atoms relaxed, at 0 K", "program": "dft", "known_error": "In our tests of r²SCAN on nine mostly stiff crystals without moments, the gap's dE/d ln V was on average 1.0 eV from the measured one and its dE/dP 7 meV per GPa, though a soft crystal's error per GPa can be many times that, and those tests say nothing of a magnet's slopes."}, "notes": ["The remaining notes are on the crystal's structure and ground state.", "In our tests on five chlorides and bromides, the gap in r²SCAN with a U was up to 1.5 eV too narrow. We have tested no fluoride, whose gap may be several eV too narrow.", "r²SCAN+U can choose the wrong magnetic order, or give one to a crystal that really has none."], "caution": "Some of these results are doubtful; see the notes after them.", "structure": {"cell": {"a": 5.879, "c": 8.704}, "sites": [["Rb", "4d", 0, 0.5, 0.25], ["Na", "2a", 0, 0, 0], ["Mn", "2b", 0, 0, 0.5], ["F", "4e", 0, 0, 0.2587], ["F", "8h", 0.2747, 0.2747, 0]], "relaxed_in": "r²SCAN+U (U = 1.7 eV on Mn)", "starting_structure": "a measured one from the Crystallography Open Database"}, "values": {"gap_slope_with_pressure_meV_per_GPa": -11.9, "gap_slope_with_log_volume_eV": 0.55, "least_direct_gap_slope_with_log_volume_eV": 0.57, "log_moment_slope_with_log_volume": 0.04, "hydrostatic_bulk_modulus_GPa": 46.6}, "ground_state": {"method": "r²SCAN+U", "program": "dft", "energy_above_hull_meV_per_atom": 0, "band_gap_eV": 1.67, "magnetic_order": "ferromagnetic", "kind_of_order_is_decided_in_this_method": false}, "notes_on_the_results": {"notes": ["With 2% less and more volume (steps of 0.02 in ln V), and the shape and atoms relaxed, in the same magnetic order, the pressure changes by +0.98 and −0.88 GPa, which is a bulk modulus of 46.6 GPa. Each 1% of volume changes a by 0.34% and c by 0.32%.", "The r²SCAN+U gap changes by −11 meV when squeezed and by +11 meV when stretched, so dE/d ln V is 0.55 eV and dE/dP is −11.9 meV per GPa.", "The least direct gap changes by −11 meV when squeezed and by +12 meV when stretched, so its dE/d ln V is 0.57 eV and its dE/dP is −12.2 meV per GPa.", "The integral of the spin density's size, which is 0.42 μB per atom, changes by −0.08% when squeezed and by +0.08% when stretched, so d ln m/d ln V is 0.04. The net moment doesn't change.", "A slope of under 1 eV in the volume is within the method's error, so even its sign is unsure.", "The remaining notes are on the crystal's structure and ground state.", "The magnetic order is undecided, since the lowest states are too close to rank with confidence.", "The gap depends on the order: in r²SCAN+U and on the same k-points, another state, with opposed spins and no net moment, has a gap that is 0.16 eV wider."]}, "run_times": {"this_property": ["r²SCAN+U relaxation in a fixed cell, 5 runs (10 atoms, 245 k-points, spin-polarised): from 6 s (1 step) to 19 s (4 steps) on 16 vCPUs (AMD EPYC), summing to 62 s.", "r²SCAN+U single point with band energies, 3 runs (10 atoms, 245 k-points, bands at 38 k-points, spin-polarised): 19 to 21 s each on 4 vCPUs (AMD EPYC), summing to 60 s.", "Together these used 21 vCPU-minutes."]}}